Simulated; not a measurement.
{"formula": "InP", "space_group": "F-43m", "property": "point defect", "of": {"defect": "Fe on In's site"}, "method": {"name": "r²SCAN+rVV10 supercell at one k-point, searched from several starting structures in PBEsol, corrected for its size, and set against HSE06's band edges, with the energies of the states that are stable or nearly so from a larger supercell of 128 atoms", "program": "VASP 6.6.1, with our DFT code for the band edges and the permittivity, and pydefect 0.10.1 for the correction", "known_error": "Twenty-nine levels of Ti to Cu, nearly all in tetrahedral semiconductors, were 0.2 eV from measured ones on average, but both in gaps of over 3.5 eV were 0.8 too high; formation energies were 0.5 eV off for Schottky and Frenkel pairs, nearly all in halides, and a like calculation of neutral oxygen vacancies was 0.8 eV off; those tests had no larger supercell. This method failed a later check on 3d metals on a host atom's site, though it would have passed without the cases in Ge. It missed 8 of 35 measured levels, and we allowed at most a fifth. With each missed one put at a band edge, it was off by 19% of the gap on average, and a guess of mid-gap by 23%. That leaves out 10 more, which it hadn't been run for. Of the 19 in hosts other than Ge it missed 1, and was off by 10%, against that guess's 24%."}, "notes": ["Charges from +1 to −3 were calculated, in a supercell of 54 atoms whose images lie 12.5 Å apart. There, at one mean-value k-point, away from Γ, VASP relaxed 23 defect structures with PBEsol, and then, with r²SCAN+rVV10, the best at each charge that the defect held. A relaxation stops, often at its first step in the second functional, once it is predicted to gain under 4 meV more in the first or 8 meV in the second, and that gain is counted. One that runs out of steps may have up to 50 meV left. The size correction (after Kumagai and Oba) uses a static permittivity of 12.5.", "Where Fe has a partly filled d or f shell, its levels are less sure, since r²SCAN misplaces such a shell."], "caution": "Some of these results are doubtful; see the notes after them.", "values": {"host_band_gap_eV": 1.42, "stable_charges": [0, -1], "transition_levels": [{"charges": "0/-1", "above_valence_band_eV": 0.92, "below_conduction_band_eV": 0.49}], "formation_energy_with_fermi_level_at_valence_band_top_eV": {"+1": 2.27, "0": 1.63, "-1": 2.55, "-2": 4.38}, "formation_energy_with_fermi_level_in_mid_gap_eV": 1.63, "growth_for_these_energies": {"favours_the_defect": "most", "chemical_potentials_from_elements_at_0_K_eV": {"Fe": -0.26, "In": 0.0}, "in_equilibrium_with": ["solid FeP from the Materials Project"]}, "unpaired_electrons": {"0": 5, "-1": 4}, "capture_of_a_carrier": {"charge_before": -1, "captures": "hole", "zero_phonon_line_eV": 0.92, "relaxation_energy_eV": 0.11, "mean_phonon_energy_meV": null, "huang_rhys_factor": null, "classical_barrier_to_nonradiative_capture_eV": null, "emission_peak_if_radiative_eV": 0.81, "emission_width_at_300_K_eV": 0.18}}, "measured": ["Measured on InP (F-43m): defect level above the valence band 0.8 eV (for Fe, acceptor (-/0), substitutional on cation site).", "Measured on InP (F-43m): defect level above the valence band 0.7 eV (for Fe, deep acceptor).", "Measured on InP (F-43m): defect level above the valence band 0.7 eV (for Fe, single acceptor (0/-)).", "Measured on InP (F-43m): defect level below the conduction band 0.63 eV (for Fe, deep acceptor, Fe3+ on In site).", "Measured on InP (F-43m): defect level below the conduction band 0.65 eV (for Fe, deep acceptor, substitutional Fe)."], "structure": {"cell": {"a": 5.886}, "sites": [["In", "4a", 0, 0, 0], ["P", "4c", 0.25, 0.25, 0.25]], "relaxed_in": "r²SCAN+rVV10", "starting_structure": "a measured one from the Crystallography Open Database"}, "ground_state": {"method": "r²SCAN+rVV10", "program": "our DFT code", "energy_above_hull_meV_per_atom": 0, "magnetic_order": "none"}, "notes_on_the_results": {"notes": ["Aligned by the mean electrostatic potential, HSE06's valence-band top lies 0.23 eV below r²SCAN+rVV10's, and its conduction-band bottom 0.12 eV above r²SCAN+rVV10's, whose gap is 1.06 eV with the supercell's settings. Unless it is said below, a deep level stays put while those edges move, so its depth changes by that edge's shift.", "With r²SCAN+rVV10, VASP also relaxed the states that are stable or nearly so in a larger supercell, of 128 atoms whose images lie 16.6 Å apart, and corrected them likewise. That changed their energies by −0.03 eV at 0 and −0.01 eV at −1. The results include those changes, while the structures, the relaxation that follows a capture and any other state's energy are the first cell's. Counting from the valence-band top, the first cell alone gave (0/−1) at 0.90 eV.", "At a charge of −1, with four unpaired electrons and 92% of the atoms' spin on one Fe, it has 4 P at 2.38 Å, where In had 4 P at 2.55 Å. At a charge of 0, with five unpaired electrons and 84% of the atoms' spin on one Fe, it has 4 P at 2.36 Å, where In had 4 P at 2.55 Å.", "At a charge of −1 the defect can capture a hole from the valence-band top, which frees 0.92 eV. The atoms then move, by 1.4 amu^½ Å in mass-weighted distance, and give 0.11 eV to phonons, so the emission peaks at 0.81 eV. Of that relaxation, 0.04 eV is the correction for the cell's size, mostly for the ions' polarisation beyond it. The motion and its forces are only those within the cell. They relax too little within the cell for the phonons' energy to be told from noise, but by a classical estimate the band is 0.18 eV wide at half its height at 300 K. As it came, that energy is 24 meV, for a Huang–Rhys factor of 4.7, which is only for information. The two states' parabolas cross 1.4 eV up, which is the classical barrier to capture without light. Any error in HSE06's gap passes into these energies. This isn't the light of a transition within Fe's own d or f shells, which wasn't calculated. With so little relaxation the barrier can't be told from noise either. In our tests in GaN, this method's emission peaks were 0.15 to 0.9 eV too low.", "With the Fermi level at the valence-band top, the formation energy is 7.01 eV at a charge of −3. By these runs that charge is never stable, and in a larger cell the defect may not keep it.", "At a charge of +1, where it isn't stable, the last carriers may be the band's own, which only so small a cell holds near the defect. Only the nearest neighbours are listed, so longer bonds may be left out.", "The remaining notes are on the crystal's structure and ground state.", "At its size, the gap in r²SCAN+rVV10 is typically 20 to 40% too narrow, by our tests, and can be under half the real one."]}, "run_times": {"this_property": ["Our DFT code, r²SCAN single point, 2 runs (2 atoms): 2 s (6×6×6 k-mesh) and 3 s (9×9×9 k-mesh) on 4 vCPUs (Intel Xeon).", "Our DFT code, r²SCAN single point with band energies, 3 runs (2 atoms): from 4 s (7×7×7 k-mesh, bands at 4 k-points) to 7 s (6×6×6 k-mesh, bands at 45 k-points) on 4 vCPUs, summing to 17 s.", "Our DFT code, HSE06 single point with band energies (2 atoms, 7×7×7 k-mesh, bands at 2 k-points): 11 s on 16 vCPUs (AMD EPYC).", "Our DFT code, r²SCAN DFPT Γ-point phonons, permittivity and Born charges with their ground state (2 atoms, 432 k-points, 2,000-point k-mesh for the density and further k-points of its own for the field's response): 14 s on 4 vCPUs (AMD EPYC).", "pydefect, finite-size charge corrections, 27 runs: 2 to 3 s each on 4 vCPUs (Intel Xeon), summing to 57 s.", "Its runs, timed or not, include those on the perfect crystal, and any on an element, but not those behind its hull of competing phases."]}}